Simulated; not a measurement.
{"reaction": "[Zr(OH)₂(H₂O)₆]²⁺ + C₉H₇NO ⇌ [Zr(C₉H₆NO)(OH)(H₂O)₄]²⁺ + 3 H₂O", "what": "Exchange of hydroxide, oxide or water for C₉H₇NO, to give Zr(IV) with 1 × 8-hydroxyquinolinate, at a net charge of +2", "ligand": {"name": "8-hydroxyquinolinate", "as_a_neutral_molecule": "C₉H₇NO", "SMILES_without_its_movable_protons,_and_with_its_donors_numbered": "[O-:1]c1cccc2ccc[n:2]c12"}, "about": "An equilibrium in water at 25 °C and infinite dilution, of the sort that decides what wet etches, cleans and polishes dissolve and keep in solution. A complex here has one central atom, and is given in its lowest form found, with whatever number of bound waters that has. Ions and ligands are crossed to fill series, so many of these species would really precipitate, polymerise or react further, or form too slowly to be seen, and none of that is considered.", "series": ["Exchange of hydroxide, oxide or water for C₉H₇NO, to give M(IV) with 1 × 8-hydroxyquinolinate, at a net charge of +2", "Exchange of hydroxide, oxide or water for L, with a charge of 0, to give Zr(IV) with 1 × L, at a net charge of +2", "Exchange of hydroxide, oxide or water for C₉H₇NO, to give Zr(IV) with n × 8-hydroxyquinolinate, at a net charge of +2", "Exchange of hydroxide, oxide or water for C₉H₇NO, to give Zr(IV) with 1 × 8-hydroxyquinolinate, at a net charge of q"], "method": {"solvent": "There are two models of the water, both inside a continuum. The fuller one gives each solute 12 explicit outer waters, beyond any that are bound to its centre. The other has no outer waters. The continuum has no hydrogen bonds, and hydrates small or highly charged ions too weakly, so without outer waters a reaction that neutralises charge is often too favourable by many powers of ten.", "structures": "The learned potential OrbMol-v2, with a cheap continuum and corrections from DFT, searched the number of bound waters, the donors, the protons' places, the shape and the conformation. The lowest forms were then relaxed in B3LYP-D4 by PySCF, in C-PCM water with SMD's radii, with def2-SVP on H to F, def2-TZVP on heavier atoms (less the main groups' f functions), and diffuse functions on N, chalcogens and halogens. They were ranked by their free energy in ωB97M-V, the main method, less 8 kJ/mol for each bound water, which is our estimate of its gain from outer waters. The lowest was given outer waters, as were any close second and any likely form with one or two more bound waters, which may last only among outer ones. The lowest of those was then taken, by that method and the potential's vibrations, or by DFT's own where those were in doubt. It's used in every method. The model with no outer waters uses the form from which that cluster was begun, which needn't be its own lowest. Except under its clusters, a species is described below as it is with no outer waters.", "outer_waters": "The learned potential searched about 250 arrangements of the outer waters on that form, and B3LYP-D4 relaxed the whole of the likeliest cluster in which the solute keeps its protons and ligands. Its vibrations are from one-sided differences of DFT's forces, less the potential's estimate of their anharmonic error. A solute X has the chemical potential of X(H₂O)₁₂, less that of (H₂O)₁₂ at a twelfth of the liquid's concentration. One minimum so stands for the liquid's many arrangements. Bound waters may come off as it relaxes, which leaves more than 12 outer ones, and those further ones are subtracted at water's own chemical potential. The solute's conformation isn't searched again among the waters, so it may keep an inner hydrogen bond that they would really open. A free ligand, or an ion with only water's ligands, usually has the mean of two or three independent searches. Any CCSD(T) value with outer waters is ωB97M-V's, plus what CCSD(T) changes in the reaction without them, in which each proton is for this counted as H₃O⁺ less H₂O. There is none if a species has another form among the waters.", "free_energies": "All methods share the terms for nuclear motion: a rigid rotor with B3LYP-D4's unscaled harmonic vibrations, from differences of its forces, with Grimme's free-rotor entropy for modes under about 100 cm⁻¹. Small imaginary wavenumbers, which waters' nearly free turns often give, count as real. The terms include the spin's multiplicity and the symmetry number, which for a complex and its clusters is that of its donors on the nearest ideal polyhedron, halved if it's chiral and its ligand isn't. A linear complex has the whole molecule's, if that is larger. Other forms, conformers and orbital degeneracy aren't counted. Solutes are at 1 mol/L, and water is the pure liquid.", "stand_ins": "So it searched again, with a closed-shell element standing in for the centre, for the outer waters of [Zr(OH)₂(H₂O)₆]²⁺, and for the outer waters of [Zr(C₉H₆NO)(OH)(H₂O)₄]²⁺. DFT relaxed both results with the real element, and the second was taken if it was clearly lower or a new form.", "energies": "Final energies are single points by PySCF, in the def2-TZVPD basis with density fitting, in SMD's continuum of water at 25 °C, with SMD18's radii for Br and I and at least 2 Å for each metal. Elements past Kr have def2's scalar-relativistic core potentials, and there is no other relativity, no spin–orbit coupling and no counterpoise correction. The second continuum is C-PCM, with 1.2 times the van der Waals radii (1.32 Å for H, and at least 2.4 Å for metals) and no surface tensions. The values in a vacuum are on the same structures. There most ions with two or more negative charges don't bind their last electrons, which only the basis holds in. ", "water": "With outer waters, a water molecule's chemical potential is the step from (H₂O)₁₂ to (H₂O)₁₃, by the means of about 16 searches of each. Without them, it's that of one molecule in the continuum, at 55.34 mol/L.", "properties": "Charges, spins and Wiberg's bond orders are of ωB97M-V's orbitals in SMD, in intrinsic atomic orbitals that are built on the free atoms' Hartree–Fock orbitals. The frontier levels are that calculation's too, where the lowest empty one is often a diffuse state, and the dipole is about the centre of mass.", "tests": "Of 464 species that were searched again with twice the starts, 13 came out over 14 kJ/mol lower with outer waters, which is 2.5 powers of ten in a constant, and 13 as much higher. The largest fall was 25 kJ/mol. Of 925 searches of outer waters on ions that had several, 1 ended over 25 kJ/mol above their middle one, or the lower of two. Such a stray is left out, but wouldn't be noticed in a complex with a ligand, which nearly always has only one. In 189 reactions with no outer waters, ωB97M-V/def2-QZVPPD was 2.9 kJ/mol from the main method on average (4.2% of their free energies' mean size). In 189 reactions with no outer waters, ωB97M-V by Psi4 was 0.9 kJ/mol from the main method on average (1.3% of their free energies' mean size).", "runs": "The runs below include those on rival forms, whose warnings needn't apply to the forms that are used."}, "results": [{"model": "with 12 outer waters", "equation": "[Zr(OH)₂(H₂O)₆]²⁺ + C₉H₇NO ⇌ [Zr(C₉H₆NO)(OH)(H₂O)₄]²⁺ + 3 H₂O", "known_error": "We found too few measured constants of this sort to check it. As a rough guide, this is the check of our binding constants. Against 553 binding constants that were measured, or follow from measured constants, ωB97M-V's values with 12 outer waters were 2.5 powers of ten off on average (50% of their mean size), with a mean error of +1.8.", "scatter": "Independent searches of one solute's outer waters scatter by about 6 kJ/mol, which here is a standard deviation of about 1.4 in the value.", "log₁₀ K of exchange": {"ωB97M-V": 5.9, "PBE0-D3(BJ)": 9.8, "r²SCAN-D4": 6.6}, "agreement": "The 3 methods agree in sign, and span 3.9, or 66% of ωB97M-V's value. They share the structures and the model of the water, whose errors aren't in that spread."}, {"model": "with no outer waters", "equation": "[Zr(OH)₂(H₂O)₆]²⁺ + C₉H₇NO ⇌ [Zr(C₉H₆NO)(OH)(H₂O)₄]²⁺ + 3 H₂O", "known_error": "We found too few measured constants of this sort to check it. As a rough guide, this is the check of our binding constants. Against 553 binding constants that were measured, or follow from measured constants, ωB97M-V's values with no outer waters were 9.3 powers of ten off on average (185% of their mean size), with a mean error of +9.3.", "log₁₀ K of exchange": {"ωB97M-V": 7.5, "PBE0-D3(BJ)": 9.3, "r²SCAN-D4": 6.9, "LC-ωPBE-D3(BJ)": 9.8}, "agreement": "The 4 methods agree in sign, and span 2.9, or 39% of ωB97M-V's value. They share the structures and the model of the water, whose errors aren't in that spread.", "in_another_continuum": {"ωB97M-V in C-PCM": 7.9}}], "free_energy's_parts_kJ_per_mol": {"ωB97M-V energy in a vacuum": -42.6, "ωB97M-V SMD solvation": 48.0, "B3LYP-D4 nuclear motion, with spin and symmetry": -48.0, "total with no outer waters": -42.6, "ωB97M-V change to the model with outer waters": 8.9, "total with 12 outer waters": -33.7}, "species": [{"species": "[Zr(OH)₂(H₂O)₆]²⁺", "spin": "singlet", "coordination_number": 8, "shape": "dodecahedral", "bonds_to_the_centre": [{"donor": "OH", "B3LYP-D4_lengths_Å": [1.996, 2.001], "ωB97M-V_bond_orders": [0.89, 0.87]}, {"donor": "H₂O", "B3LYP-D4_lengths_Å": [2.3, 2.323, 2.332, 2.338, 2.381, 2.392], "ωB97M-V_bond_orders": [0.33, 0.32, 0.32, 0.32, 0.28, 0.27]}], "ωB97M-V_charges_e": {"Zr": 1.77, "H₂O, on average": 0.18, "OH, on average": -0.44}, "most_positive_proton": {"on": "O", "ωB97M-V_charge_e": 0.444, "B3LYP-D4_bond_length_Å": 0.972}, "ωB97M-V_levels_eV": {"highest filled": -11.054, "lowest empty": 0.344}, "ωB97M-V_dipole_D": 14.17, "ωB97M-V_SMD_solvation_energy_kJ_per_mol": -979.8, "B3LYP-D4_zero_point_energy_kJ_per_mol": 458.8, "symmetry_number": 1.0, "searched": {"relaxations by the learned potential": 264, "constitutions ranked by DFT": 17, "forms that DFT began to relax": 6}, "other_forms": [{"form": "[Zr(OH)₂(H₂O)₅]²⁺", "spin": "singlet", "shape": "pentagonal bipyramidal", "donors": {"H₂O": 5, "OH": 2}, "free_energy_above_it_with_no_outer_waters_kJ_per_mol": {"ωB97M-V": -6.2, "PBE0-D3(BJ)": -12.3, "r²SCAN-D4": -5.9, "LC-ωPBE-D3(BJ)": -12.0}}, {"form": "[Zr(OH)₂(H₂O)₄]²⁺", "spin": "singlet", "shape": "octahedral", "donors": {"H₂O": 4, "OH": 2}, "free_energy_above_it_with_no_outer_waters_kJ_per_mol": {"ωB97M-V": -8.0, "PBE0-D3(BJ)": -19.2, "r²SCAN-D4": -4.3, "LC-ωPBE-D3(BJ)": -20.5}}], "forms_compared_with_outer_waters": {"about": "Each is from its own search, and as DFT left it. Their free energies are by ωB97M-V and the learned potential's vibrations, and are unsure by about 10 kJ/mol. ", "forms": [{"form": "[Zr(OH)₂(H₂O)₆]²⁺", "spin": "singlet", "shape": "dodecahedral", "donors": {"H₂O": 6, "OH": 2}, "free_energy_kJ_per_mol": 0}, {"form": "[Zr(OH)₂(H₂O)₅]²⁺", "spin": "singlet", "shape": "capped trigonal prismatic", "donors": {"H₂O": 5, "OH": 2}, "free_energy_kJ_per_mol": 5}]}, "its_clusters_with_outer_waters": [{"hydrogen_bonds_given_to_the_outer_waters": 10, "hydrogen_bonds_taken_from_them": 3, "ωB97M-V_charge_on_them_e": 0.53, "B3LYP-D4_bonds_to_the_centre_Å": {"OH": [2.053, 2.084], "H₂O": [2.242, 2.257, 2.299, 2.326, 2.329, 2.366]}, "ωB97M-V_chemical_potential_less_that_with_no_outer_waters_kJ_per_mol": -45.2}, {"hydrogen_bonds_given_to_the_outer_waters": 12, "hydrogen_bonds_taken_from_them": 3, "ωB97M-V_charge_on_them_e": 0.61, "B3LYP-D4_bonds_to_the_centre_Å": {"OH": [2.061, 2.082], "H₂O": [2.25, 2.255, 2.301, 2.322, 2.337, 2.343]}, "ωB97M-V_chemical_potential_less_that_with_no_outer_waters_kJ_per_mol": -49.7}]}, {"species": "C₉H₇NO", "spin": "singlet", "the_ligands'_movable_protons_are_on": {"phenolic O": 1}, "most_positive_proton": {"on": "O", "ωB97M-V_charge_e": 0.407, "B3LYP-D4_bond_length_Å": 0.98}, "ωB97M-V_most_negative_donor's_charge_e": -0.56, "ωB97M-V_levels_eV": {"highest filled": -8.234, "lowest empty": 0.318}, "ωB97M-V_dipole_D": 4.21, "ωB97M-V_SMD_solvation_energy_kJ_per_mol": -22.0, "B3LYP-D4_zero_point_energy_kJ_per_mol": 367.7, "symmetry_number": 1, "searched": {"relaxations by the learned potential": 132, "constitutions ranked by DFT": 2, "forms that DFT began to relax": 4}, "its_clusters_with_outer_waters": [{"hydrogen_bonds_given_to_the_outer_waters": 1, "hydrogen_bonds_taken_from_them": 3, "ωB97M-V_charge_on_them_e": -0.1, "ωB97M-V_chemical_potential_less_that_with_no_outer_waters_kJ_per_mol": 27.9}, {"hydrogen_bonds_given_to_the_outer_waters": 1, "hydrogen_bonds_taken_from_them": 4, "ωB97M-V_charge_on_them_e": -0.1, "ωB97M-V_chemical_potential_less_that_with_no_outer_waters_kJ_per_mol": 25.1}, {"hydrogen_bonds_given_to_the_outer_waters": 1, "hydrogen_bonds_taken_from_them": 3, "ωB97M-V_charge_on_them_e": -0.1, "ωB97M-V_chemical_potential_less_that_with_no_outer_waters_kJ_per_mol": 20.0}]}, {"species": "[Zr(C₉H₆NO)(OH)(H₂O)₄]²⁺", "spin": "singlet", "coordination_number": 7, "shape": "distorted pentagonal bipyramidal", "opposite_each_other": ["H₂O and OH"], "bonds_to_the_centre": [{"donor": "phenolic O of C₉H₆NO", "B3LYP-D4_lengths_Å": [2.064], "ωB97M-V_bond_orders": [0.68]}, {"donor": "ring N of C₉H₆NO", "B3LYP-D4_lengths_Å": [2.363], "ωB97M-V_bond_orders": [0.41]}, {"donor": "OH", "B3LYP-D4_lengths_Å": [1.917], "ωB97M-V_bond_orders": [1.1]}, {"donor": "H₂O", "B3LYP-D4_lengths_Å": [2.255, 2.275, 2.279, 2.317], "ωB97M-V_bond_orders": [0.37, 0.36, 0.33, 0.32]}], "ωB97M-V_charges_e": {"Zr": 1.75, "C₉H₆NO": -0.27, "OH": -0.32, "H₂O, on average": 0.21}, "most_positive_proton": {"on": "O", "ωB97M-V_charge_e": 0.448, "B3LYP-D4_bond_length_Å": 0.972}, "ωB97M-V_levels_eV": {"highest filled": -8.339, "lowest empty": -0.313}, "ωB97M-V_dipole_D": 20.95, "ωB97M-V_SMD_solvation_energy_kJ_per_mol": -861.4, "B3LYP-D4_zero_point_energy_kJ_per_mol": 633.1, "symmetry_number": 0.5, "searched": {"relaxations by the learned potential": 176, "constitutions ranked by DFT": 26, "forms that DFT began to relax": 9}, "other_forms": [{"form": "[Zr(C₉H₇NO)(OH)₂(H₂O)₃]²⁺", "spin": "singlet", "shape": "octahedral", "donors": {"phenolic O of C₉H₇NO": 1, "H₂O": 3, "OH": 2}, "the_ligands'_movable_protons_are_on": {"ring N": 1}, "free_energy_above_it_with_no_outer_waters_kJ_per_mol": {"ωB97M-V": 2.6, "PBE0-D3(BJ)": -6.8, "r²SCAN-D4": -5.4, "LC-ωPBE-D3(BJ)": -2.8}}, {"form": "[Zr(C₉H₇NO)(OH)₂(H₂O)₄]²⁺", "spin": "singlet", "shape": "pentagonal bipyramidal", "donors": {"phenolic O of C₉H₇NO": 1, "OH": 2, "H₂O": 4}, "the_ligands'_movable_protons_are_on": {"ring N": 1}, "free_energy_above_it_with_no_outer_waters_kJ_per_mol": {"ωB97M-V": 12.7, "PBE0-D3(BJ)": 8.7, "r²SCAN-D4": 2.5, "LC-ωPBE-D3(BJ)": 13.6}}, {"form": "[Zr(C₉H₇NO)(OH)₂(H₂O)₅]²⁺", "spin": "singlet", "shape": "dodecahedral", "donors": {"phenolic O of C₉H₇NO": 1, "OH": 2, "H₂O": 5}, "the_ligands'_movable_protons_are_on": {"ring N": 1}, "free_energy_above_it_with_no_outer_waters_kJ_per_mol": {"ωB97M-V": 20.5, "PBE0-D3(BJ)": 23.2, "r²SCAN-D4": 8.9, "LC-ωPBE-D3(BJ)": 27.5}}], "B3LYP-D4_harmonic_wavenumbers_cm⁻¹": "26 52 69 93 110 127 134 146 151 154 169 178 186 192 196 202 225 236 238 267 284 294 300 308 316 331 352 361 384 402 408 449 485 508 511 533 566 575 603 609 622 640 657 663 771 778 811 818 868 923 924 990 1016 1033 1059 1082 1122 1144 1180 1245 1254 1302 1364 1409 1443 1447 1503 1545 1559 1561 1568 1588 1630 1637 1665 3188 3199 3201 3207 3219 3229 3722 3734 3735 3737 3800 3812 3819 3819 3874", "B3LYP-D4_atoms_Å": "Zr 0.000 0.000 0.000; O 0.534 -1.907 0.583; C 1.402 -2.678 -0.081; C 1.807 -3.940 0.321; C 2.723 -4.673 -0.477; C 3.226 -4.167 -1.661; C 2.825 -2.876 -2.099; C 3.250 -2.261 -3.303; C 2.774 -1.006 -3.634; C 1.888 -0.343 -2.761; N 1.481 -0.883 -1.615; C 1.921 -2.136 -1.289; H 1.413 -4.365 1.246; H 3.030 -5.666 -0.140; H 3.925 -4.743 -2.271; H 3.944 -2.789 -3.961; H 3.073 -0.511 -4.559; H 1.510 0.650 -3.005; O -1.448 -0.184 -1.244; O -1.324 -0.614 1.745; O 1.011 1.793 -0.923; O -1.066 1.921 0.736; O 1.505 0.616 1.597; H 1.978 1.896 -0.940; H -1.641 0.022 2.407; H -2.033 1.958 0.647; H 1.580 0.108 2.422; H -2.249 -0.141 -1.778; H -0.858 2.260 1.623; H 0.640 2.646 -0.641; H 1.689 1.544 1.815; H -1.036 -1.412 2.219", "forms_compared_with_outer_waters": {"about": "Each is from its own search, and as DFT left it. Their free energies are by ωB97M-V and the learned potential's vibrations, and are unsure by about 10 kJ/mol. ", "forms": [{"form": "[Zr(C₉H₆NO)(OH)(H₂O)₄]²⁺", "spin": "singlet", "shape": "capped trigonal prismatic", "donors": {"phenolic O of C₉H₆NO": 1, "ring N of C₉H₆NO": 1, "OH": 1, "H₂O": 4}, "free_energy_kJ_per_mol": 0}, {"form": "[Zr(C₉H₇NO)(OH)₂(H₂O)₅]²⁺", "spin": "singlet", "shape": "dodecahedral", "donors": {"phenolic O of C₉H₇NO": 1, "OH": 2, "H₂O": 5}, "the_ligands'_movable_protons_are_on": {"ring N": 1}, "free_energy_kJ_per_mol": 21}]}, "its_clusters_with_outer_waters": [{"hydrogen_bonds_given_to_the_outer_waters": 7, "hydrogen_bonds_taken_from_them": 3, "ωB97M-V_charge_on_them_e": 0.54, "B3LYP-D4_bonds_to_the_centre_Å": {"phenolic O of C₉H₆NO": [2.11], "ring N of C₉H₆NO": [2.354], "OH": [1.978], "H₂O": [2.19, 2.249, 2.262, 2.296]}, "ωB97M-V_chemical_potential_less_that_with_no_outer_waters_kJ_per_mol": -41.3}], "the_first_cluster's_B3LYP-D4_atoms_Å": "Zr 0.000 0.000 0.000; O 1.016 -1.549 1.009; C 2.111 -2.125 0.506; C 2.968 -2.954 1.212; C 4.089 -3.532 0.559; C 4.354 -3.304 -0.778; C 3.494 -2.456 -1.528; C 3.639 -2.164 -2.908; C 2.730 -1.330 -3.533; C 1.687 -0.752 -2.781; N 1.530 -0.997 -1.486; C 2.391 -1.855 -0.864; H 2.769 -3.167 2.264; H 4.749 -4.183 1.137; H 5.210 -3.768 -1.273; H 4.468 -2.606 -3.466; H 2.811 -1.098 -4.595; H 0.976 -0.066 -3.246; O -1.346 -0.683 -1.279; O -1.482 -0.768 1.577; O 0.874 1.657 -1.135; O -1.438 1.710 0.351; O 1.096 1.090 1.633; H 1.856 1.654 -1.389; H -1.492 -0.305 2.469; H -2.376 1.395 0.283; H 1.168 0.615 2.496; H -2.303 -0.536 -1.259; H -1.382 2.192 1.224; H 0.698 2.596 -0.865; H 1.100 2.074 1.822; H -1.349 -1.709 1.772; O 0.939 4.269 -0.474; H 0.297 4.939 -0.754; H 1.792 4.501 -0.914; O 3.834 2.937 2.904; H 4.029 2.314 2.174; H 3.574 2.334 3.640; O -1.299 2.921 2.745; H -1.955 3.632 2.947; H -0.409 3.334 2.742; O 3.847 0.876 0.905; H 4.202 -0.011 1.069; H 2.891 0.813 1.118; O 3.082 1.059 4.812; H 2.652 1.404 5.609; H 2.427 0.440 4.420; O 3.440 4.595 -1.577; H 3.533 5.026 -2.441; H 4.079 5.046 -1.001; O -3.225 4.785 3.292; H -3.200 5.099 4.210; H -3.172 5.593 2.758; O 3.425 1.783 -1.651; H 3.563 2.754 -1.625; H 3.736 1.448 -0.777; O -3.802 0.392 0.323; H -4.557 0.713 0.840; H -3.338 -0.242 0.903; O 1.150 -0.670 3.709; H 0.231 -0.421 3.947; H 1.075 -1.238 2.912; O 1.292 3.664 2.175; H 2.244 3.563 2.427; H 1.257 4.024 1.258; O -1.394 0.485 3.894; H -1.385 1.433 3.594; H -2.152 0.390 4.491"}], "run_times": ["a search by a learned potential (OrbMol-v2, with a cheap continuum), with single points by B3LYP-D4 in C-PCM water in PySCF, 3 runs (3 to 26 atoms): 18 to 331 s each on 8 vCPUs (AMD EPYC).", "relaxation of the likeliest forms by B3LYP-D4 in C-PCM water, in PySCF, 3 runs (18 to 26 atoms): 138 to 623 s each on 8 vCPUs (AMD EPYC, Intel Xeon).", "a search by a learned potential (OrbMol-v2, with a cheap continuum), with single points and forces by B3LYP-D4 in C-PCM water in PySCF, 2 runs (26 to 38 atoms): 395 to 2,411 s each on 8 vCPUs (AMD EPYC, Intel Xeon).", "relaxation of the likeliest forms by B3LYP-D4 in C-PCM water, in PySCF (3 atoms): 17 s on 4 vCPUs (AMD EPYC).", "vibrations by B3LYP-D4 in C-PCM water, in PySCF (3 atoms): 5 s on 4 vCPUs (AMD EPYC).", "def2-TZVPD single points in PySCF, in four functionals in SMD water, and in ωB97M-V also in C-PCM and a vacuum, 8 runs (3 to 23 atoms): 11 to 775 s each on 4 vCPUs (AMD EPYC, Intel Xeon).", "vibrations by B3LYP-D4 in C-PCM water, in PySCF, 5 runs (17 to 23 atoms): 236 to 570 s each on 16 vCPUs (AMD EPYC, Intel Xeon).", "a search of outer waters by a learned potential (OrbMol-v2, with a cheap continuum), 9 runs (54 to 74 atoms): 570 to 2,027 s each on 32 vCPUs (AMD EPYC, Intel Xeon).", "relaxation with outer waters by B3LYP-D4 in C-PCM water, in PySCF, 11 runs (54 to 59 atoms): 560 to 1,920 s each on 16 vCPUs (AMD EPYC, Intel Xeon).", "a search of outer waters by a learned potential (OrbMol-v2, with a cheap continuum), with a closed-shell stand-in for the centre, 6 runs (56 to 74 atoms): 1,024 to 2,265 s each on 32 vCPUs (AMD EPYC, Intel Xeon).", "def2-TZVPD single points in PySCF, in three functionals in SMD water, 5 runs (54 to 59 atoms): 693 to 949 s each on 32 vCPUs (AMD EPYC).", "def2-TZVPD single points in PySCF, in three functionals in SMD water, 2 runs (56 atoms): 1,069 to 1,164 s each on 16 vCPUs (AMD EPYC).", "vibrations with outer waters by B3LYP-D4 in C-PCM water, in PySCF, 16 runs (54 to 68 atoms): 1,415 to 4,465 s each on 32 vCPUs (AMD EPYC, Intel Xeon).", "relaxation of the likeliest forms by B3LYP-D4 in C-PCM water, in PySCF (38 atoms): 1,411 s on 16 vCPUs (AMD EPYC).", "def2-TZVPD single points in PySCF, in four functionals in SMD water, and in ωB97M-V also in C-PCM and a vacuum, 3 runs (32 to 35 atoms): 1,343 to 2,110 s each on 8 vCPUs (AMD EPYC, Intel Xeon).", "def2-TZVPD single points in PySCF, in four functionals in SMD water, and in ωB97M-V also in C-PCM and a vacuum (38 atoms): 1,345 s on 16 vCPUs (Intel Xeon).", "vibrations by B3LYP-D4 in C-PCM water, in PySCF, 4 runs (32 to 38 atoms): 895 to 2,054 s each on 32 vCPUs (AMD EPYC, Intel Xeon).", "relaxation with outer waters by B3LYP-D4 in C-PCM water, in PySCF, 4 runs (68 to 74 atoms): 1,781 to 3,194 s each on 32 vCPUs (AMD EPYC, Intel Xeon).", "def2-TZVPD single points in PySCF, in three functionals in SMD water, 2 runs (68 to 74 atoms): 1,584 to 1,772 s each on 60 vCPUs (Intel Xeon)."]}